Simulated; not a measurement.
{"formula": "CaCO3", "space_group": "Pnma", "property": "relaxed structure and ground state", "method": {"name": "revPBE", "program": "dft", "in_general": "The crystal is relaxed with density functional theory in a plane-wave PAW code, using revPBE, a GGA functional, with spin. DFT starts from a learned potential's guess (PET-MAD or PET-OMat) where that lies near the starting structure, and from the starting structure too where the guess goes far. A few collinear magnetic orders are tried wherever a moment survives, and the relaxation keeps the starting symmetry unless such an order lowers it. All this is at 0 K, for perfectly ordered crystals, without zero-point energy, spin–orbit coupling, a Hubbard U or long-range dispersion forces."}, "structure": {"cell": {"a": 5.944, "b": 5.06, "c": 8.111}, "sites": [["Ca", "4c", 0.2419, 0.25, 0.0848], ["C", "4c", 0.0809, 0.25, 0.7385], ["O", "4c", 0.0885, 0.25, 0.5793], ["O", "8d", 0.0842, 0.0278, 0.8194]], "relaxed_in": "revPBE", "starting_structure": "a measured one from the Crystallography Open Database", "before_relaxation": {"space_group": "Pnma", "cell": {"a": 5.743, "b": 4.962, "c": 7.969}, "sites": [["Ca", "4c", 0.2401, 0.25, 0.085], ["C", "4c", 0.0824, 0.25, 0.7381], ["O", "4c", 0.0945, 0.25, 0.5776], ["O", "8d", 0.0873, 0.025, 0.8199]]}}, "values": {"volume_Å3_per_atom": 12.2, "density_g_per_cm3": 2.73, "formation_energy_eV_per_atom": -2.118, "band_gap_eV": 4.33, "least_direct_gap_eV": 4.33, "magnetic_order": "none"}, "measured": ["Measured at an unlisted temperature: a = 5.743 Å, b = 4.962 Å and c = 7.969 Å (Caspi et al., Acta Crystallographica B, 2005; COD 2100187). The relaxed volume is 7.4% larger. In the measured cell, the relaxed fractional coordinates put every atom within 0.04 Å of its measured place."], "notes_on_the_results": {"notes": ["Relaxed CaCO₃: space group Pnma, 20 atoms in the primitive cell, 12.20 Å³ per atom, 2.73 g/cm³", "Neighbours: Ca has 9 O at 2.45 to 2.72 Å. C has 3 O (1 at 1.29 and 2 at 1.30 Å). O1 has 1 C at 1.29 Å and 3 Ca (1 at 2.45 and 2 at 2.72 Å). O2 has 1 C at 1.30 Å and 3 Ca (1 at 2.52, 1 at 2.58 and 1 at 2.60 Å). The shortest Ca–C distance is 2.97 Å.", "Formation energy: −2.118 eV per atom, from fcc Ca (space group Fm-3m), graphite (space group P6_3/mmc) and O₂ molecules.", "Magnetism: no moments survive from a start with parallel spins.", "Band gap (revPBE): 4.33 eV, direct, at Γ. The valence bands are as high at a point near k = (0.27, 0, 0), to within 0.01 eV. Here k is in the reciprocal axes of the conventional cell."]}, "run_times": {"this_calculation": ["revPBE single point, 2 runs (20 atoms): 7 s (180 k-points) and 22 s (54 k-points, spin-polarised) on 4 vCPUs.", "revPBE relaxation (20 atoms, 54 k-points, 11 steps): 37 s on 4 vCPUs (AMD EPYC).", "revPBE single point with band energies, 3 runs (20 atoms, 36 k-points): from 4 s (bands at 6 k-points) to 11 s (bands at 69 k-points) on 4 vCPUs (AMD EPYC), summing to 20 s.", "Together these used 5.7 vCPU-minutes."]}}